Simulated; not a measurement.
{"material": "amorphous SiO₂/largely crystalline HfO₂ with an oxide layer of 50% Ce and 50% Sr", "family": "dipole layers between amorphous silica and largely crystalline hafnia", "design": {"dopant": "Sr", "codopant": "Ce", "share": 50}, "added_cations_1e14_per_cm2": {"Ce": 3.63, "Sr": 3.63}, "method": "Learned potentials made this structure. NEP89 quenched the two films, and PET-MAD relaxed them, and then, with every mass set to 25 u, melted the middle of the stack at 5000 K, held it at 3200 K for 4.5 ps, cooled it to 1400 K in 9 ps and then to 100 K, and relaxed it. r²SCAN at 500 eV (PAW, Γ point, dipole correction) then relaxed it for up to 12 steps, towards 0.12 eV/Å. Atoms tagged 0 stayed where the potentials put them, and those tagged 2 moved as one body. The undoped stacks' and crystalline oxides' values were calculated beforehand in the DFT code, with the same PAW files. A threshold shift is the vacuum step of a blank, which is the same stack with a layer of HfO₂, less this stack's.", "check_against_measurements": "This method missed its check: for six elements, differences between mean shifts were 0.32 V off, where 0.25 was allowed and predicting no change gives 0.44. That supports a large change's direction, and not its size. The other quantities are unchecked. No measured shift was compared for Ce. Measured with Sr alone, in other stacks: the most negative of five caps of unknown dose (Kirsch et al., Applied Physics Letters, 2008), whose shifts were 0.25 to 0.6 V in size (Sivasubramani et al., VLSI Symposium 2007).", "limits": "There is no silicon channel, gate metal or fixed charge, and the layer was put at the interface by hand. The potentials have no explicit long-range electrostatics. PET-MAD's energies favour large dipoles more than r²SCAN's do, so it probably exaggerates differences between layers. The slab's free faces can set its gap. The melt's height is fixed by an assumed volume for each oxide, which the added thickness mostly repeats.", "note": "This is one small glass. Its step scatters from glass to glass by 0.6 to 1.2 V, depending on the layer, so only the mean of many is a prediction. A state's shares are as the DFT code divides it among the atoms, and another division would give other shares.", "zero_of_the_shifts": "The blank only adds HfO₂ to HfO₂, which should shift nothing, yet its vacuum step lies 0.26 ± 0.05 V from that of the stack with no layer, for an unknown cause. So the zero of these shifts is unsure by about that much, and those from the blank were mostly more negative than the measured ones.", "threshold_shift_of_all_cells_V": {"mean": -0.709, "standard_error": 0.071, "cells": 123, "mean_from_the_stack_with_no_layer": -0.44}, "r2SCAN": {"vacuum_step_hafnia_less_silica_eV": -1.58, "slab_gap_eV": 0.993, "highest_filled_state_shares": {"O": 0.93, "Si": 0.02, "Hf": 0.01, "Ce": 0.03, "Sr": 0.01}, "lowest_empty_state_shares": {"O": 0.03, "Si": 0.0, "Hf": 0.0, "Ce": 0.96, "Sr": 0.0}, "threshold_shift_V": 0.49, "largest_force_left_eV_per_angstrom": 0.327, "dopants": {"Ce": {"effective_coordination_number": 4.58, "oxygen_bond_angstrom": 2.229, "share_of_its_oxygens_on_Si": 0.53, "share_of_its_oxygens_on_Hf": 0.42}, "Sr": {"effective_coordination_number": 5.1, "oxygen_bond_angstrom": 2.515, "share_of_its_oxygens_on_Si": 0.72, "share_of_its_oxygens_on_Hf": 0.22}}, "Si_O_Si_bridges": 40, "oxygens_on_one_Si": 16, "O_O_bonds": 0}, "structure_from_the_learned_potentials": {"cell_angstrom": [10.5, 10.5, 29.0], "elements": "O O O Si O O Si Si O O O O O O Si O O Si Si O O O Si O O Si Si Si Si O O O Si Si O O O O O O O O O Si O Si O O O O O O Si Si Si O Si O Si O Si O O Si O Si Si O O O O O O O Hf Hf O O O Hf O O O Hf O Hf Hf O O O O Hf O Hf O O Hf O Hf O Hf O O Hf O Hf O O O O O O Hf O O O O Hf Hf Hf O O O O O Hf O Hf O O O Hf Hf Hf O O Hf O Hf O O O O O Ce Sr Ce O O O Sr O Ce O O O Sr O Sr O Ce O O O", "tags": "01010100010011000111100111110000001010000111001100110011100000001111001121211112211112222111111121111222212212222111221122211112121121122122112111111111111111111111", "positions_angstrom": [[1.491, 1.993, 8.66], [2.036, 4.502, 9.79], [9.067, 2.102, 5.154], [7.226, 9.227, 15.381], [9.126, 8.83, 7.312], [0.975, 6.266, 11.43], [10.117, 4.784, 8.036], [3.852, 3.66, 6.323], [1.049, 8.034, 7.378], [4.729, 8.671, 10.045], [8.272, 7.332, 5.311], [5.706, 0.946, 7.881], [7.201, 1.874, 9.836], [0.377, 10.115, 8.898], [5.2, 6.271, 6.938], [8.322, 10.027, 5.116], [3.523, 3.583, 7.883], [0.966, 0.833, 9.749], [5.231, 4.84, 14.201], [10.011, 3.712, 12.119], [6.668, 8.048, 11.441], [2.605, 4.09, 5.411], [10.39, 8.672, 8.314], [2.228, 0.432, 10.748], [8.958, 6.15, 11.416], [0.168, 2.235, 12.24], [6.223, 9.261, 10.493], [9.107, 4.563, 11.05], [1.323, 4.971, 5.785], [8.034, 4.657, 5.508], [4.728, 7.453, 5.932], [4.507, 6.543, 8.385], [7.152, 0.854, 8.632], [3.943, 8.838, 6.228], [2.462, 7.262, 9.652], [4.949, 4.838, 6.233], [9.867, 4.572, 9.596], [9.481, 3.463, 7.332], [6.614, 1.457, 5.435], [8.233, 0.871, 7.413], [0.058, 4.29, 5.046], [7.13, 9.803, 9.26], [5.774, 3.767, 13.052], [3.795, 7.88, 9.018], [1.112, 4.947, 7.413], [1.286, 8.006, 5.766], [10.389, 1.463, 10.811], [3.623, 2.538, 10.32], [4.82, 10.1, 5.801], [6.773, 6.34, 7.199], [10.263, 1.429, 13.58], [10.078, 7.701, 9.567], [9.26, 3.594, 5.715], [5.319, 1.043, 6.291], [2.628, 3.151, 9.133], [5.784, 8.449, 15.62], [3.008, 1.638, 11.571], [9.29, 6.03, 7.396], [9.034, 8.709, 5.687], [0.013, 8.662, 5.038], [8.076, 6.075, 6.315], [2.578, 8.879, 5.377], [1.52, 6.485, 5.288], [8.101, 0.973, 5.79], [5.924, 0.012, 11.488], [2.323, 5.907, 10.576], [10.152, 7.275, 11.159], [10.233, 8.476, 12.145], [3.565, 8.89, 7.807], [4.25, 2.17, 5.895], [4.112, 1.406, 12.689], [1.804, 2.456, 12.364], [6.971, 5.464, 23.256], [1.413, 0.219, 15.983], [4.258, 5.701, 23.356], [4.584, 9.282, 19.537], [7.171, 9.514, 13.814], [3.702, 4.479, 14.544], [0.466, 7.109, 15.228], [4.375, 1.798, 23.395], [8.282, 0.349, 23.398], [5.692, 5.137, 18.066], [0.733, 3.461, 16.033], [9.583, 8.824, 19.705], [3.319, 0.489, 18.918], [7.04, 7.391, 22.569], [1.476, 3.657, 21.786], [5.337, 7.414, 23.789], [0.056, 3.581, 23.375], [0.629, 10.315, 19.882], [2.934, 8.677, 18.295], [1.4, 3.867, 17.956], [7.602, 0.111, 16.16], [1.782, 7.092, 18.743], [8.409, 1.411, 21.038], [8.348, 2.237, 17.937], [9.633, 9.172, 23.191], [3.386, 9.591, 21.229], [4.251, 5.37, 19.553], [7.642, 4.243, 20.177], [1.614, 10.301, 17.896], [8.099, 8.149, 23.962], [8.386, 6.274, 21.425], [9.249, 5.201, 22.949], [5.766, 2.048, 21.962], [9.727, 1.708, 19.434], [2.789, 2.208, 22.314], [4.969, 5.488, 21.541], [8.328, 5.398, 17.392], [2.404, 5.114, 22.793], [3.053, 0.09, 23.555], [8.558, 9.105, 21.48], [6.46, 3.97, 21.807], [8.219, 3.079, 15.461], [8.442, 7.391, 18.847], [6.02, 9.256, 18.04], [10.332, 6.861, 23.435], [4.248, 9.028, 23.025], [7.101, 3.817, 17.0], [6.991, 0.565, 18.043], [4.706, 3.748, 23.87], [5.566, 0.109, 23.515], [8.094, 3.388, 22.854], [2.708, 6.584, 20.45], [0.302, 7.294, 20.196], [9.124, 5.443, 19.617], [2.422, 3.647, 19.884], [9.46, 1.893, 22.732], [2.829, 5.531, 18.031], [0.281, 0.443, 23.343], [0.07, 5.126, 21.352], [4.211, 2.269, 18.842], [6.902, 0.208, 21.89], [9.787, 7.014, 16.702], [0.302, 8.522, 17.821], [2.952, 7.441, 23.251], [1.762, 0.312, 21.822], [5.07, 7.273, 19.333], [1.368, 6.919, 22.044], [5.873, 8.862, 21.622], [0.428, 1.942, 21.238], [10.188, 3.692, 19.212], [0.91, 8.888, 22.158], [5.771, 2.161, 17.552], [5.196, 8.576, 13.316], [0.835, 9.341, 13.953], [6.32, 2.132, 11.79], [3.226, 8.497, 13.6], [5.392, 6.343, 13.558], [8.726, 10.408, 18.821], [2.238, 6.142, 13.719], [5.056, 3.561, 20.067], [9.789, 1.91, 15.822], [3.102, 2.882, 17.369], [0.676, 1.669, 18.022], [3.562, 5.773, 11.543], [2.872, 2.317, 14.953], [7.62, 3.979, 11.109], [5.998, 5.784, 11.202], [0.323, 5.791, 18.008], [6.402, 7.096, 17.502], [8.228, 8.083, 16.026], [6.15, 4.765, 15.535], [5.879, 0.454, 19.876]]}, "structure_after_r2SCAN": {"cell_angstrom": [10.5, 10.5, 29.0], "elements": "O O O Si O O Si Si O O O O O O Si O O Si Si O O O Si O O Si Si Si Si O O O Si Si O O O O O O O O O Si O Si O O O O O O Si Si Si O Si O Si O Si O O Si O Si Si O O O O O O O Hf Hf O O O Hf O O O Hf O Hf Hf O O O O Hf O Hf O O Hf O Hf O Hf O O Hf O Hf O O O O O O Hf O O O O Hf Hf Hf O O O O O Hf O Hf O O O Hf Hf Hf O O Hf O Hf O O O O O Ce Sr Ce O O O Sr O Ce O O O Sr O Sr O Ce O O O", "tags": "01010100010011000111100111110000001010000111001100110011100000001111001121211112211112222111111121111222212212222111221122211112121121122122112111111111111111111111", "positions_angstrom": [[1.491, 1.993, 8.66], [2.002, 4.486, 9.782], [9.067, 2.102, 5.154], [7.46, 10.33, 14.894], [9.126, 8.83, 7.312], [0.958, 6.269, 11.379], [10.117, 4.784, 8.036], [3.852, 3.66, 6.323], [1.049, 8.034, 7.378], [4.834, 8.469, 10.032], [8.272, 7.332, 5.311], [5.706, 0.946, 7.881], [7.215, 1.866, 9.858], [0.368, 10.126, 8.905], [5.2, 6.271, 6.938], [8.322, 10.027, 5.116], [3.523, 3.583, 7.883], [0.948, 0.854, 9.742], [5.18, 5.252, 13.965], [10.023, 3.872, 12.064], [6.764, 8.39, 11.551], [2.605, 4.09, 5.411], [10.39, 8.672, 8.314], [2.181, 0.448, 10.791], [8.93, 6.276, 11.426], [0.157, 2.396, 12.15], [6.183, 9.356, 10.413], [9.056, 4.692, 11.032], [1.323, 4.971, 5.785], [8.034, 4.657, 5.508], [4.728, 7.453, 5.932], [4.507, 6.543, 8.385], [7.152, 0.854, 8.632], [3.943, 8.838, 6.228], [2.423, 7.26, 9.609], [4.949, 4.838, 6.233], [9.816, 4.647, 9.589], [9.481, 3.463, 7.332], [6.614, 1.457, 5.435], [8.233, 0.871, 7.413], [0.058, 4.29, 5.046], [7.141, 9.801, 9.208], [5.578, 3.994, 12.936], [3.768, 7.853, 8.998], [1.112, 4.947, 7.413], [1.286, 8.006, 5.766], [10.37, 1.543, 10.776], [3.615, 2.528, 10.289], [4.82, 10.1, 5.801], [6.773, 6.34, 7.199], [10.174, 1.7, 13.514], [10.061, 7.738, 9.58], [9.26, 3.594, 5.715], [5.319, 1.043, 6.291], [2.62, 3.151, 9.121], [6.191, 9.304, 15.22], [3.009, 1.669, 11.548], [9.29, 6.03, 7.396], [9.034, 8.709, 5.687], [0.013, 8.662, 5.038], [8.076, 6.075, 6.315], [2.578, 8.879, 5.377], [1.52, 6.485, 5.288], [8.101, 0.973, 5.79], [5.58, 0.132, 11.185], [2.313, 5.899, 10.542], [10.185, 7.338, 11.166], [10.405, 8.524, 12.161], [3.565, 8.89, 7.807], [4.25, 2.17, 5.895], [4.083, 1.468, 12.708], [1.802, 2.54, 12.296], [7.159, 6.446, 22.932], [1.654, 1.024, 15.699], [4.447, 6.684, 23.032], [4.744, 10.24, 19.245], [7.086, 10.872, 13.418], [3.669, 5.049, 14.432], [0.732, 7.867, 15.122], [4.563, 2.781, 23.071], [8.471, 1.332, 23.074], [5.847, 6.162, 17.679], [0.922, 4.347, 15.708], [9.772, 9.816, 19.386], [3.474, 1.427, 18.672], [7.228, 8.374, 22.245], [1.665, 4.64, 21.463], [5.525, 8.396, 23.465], [0.244, 4.564, 23.051], [0.783, 11.288, 19.596], [3.11, 9.598, 17.999], [1.572, 4.804, 17.578], [7.664, 1.155, 15.83], [1.913, 8.027, 18.392], [8.589, 2.392, 20.718], [8.483, 3.187, 17.657], [9.821, 10.154, 22.867], [3.552, 10.544, 20.922], [4.418, 6.341, 19.223], [7.844, 5.252, 19.832], [1.796, 11.217, 17.611], [8.287, 9.132, 23.638], [8.574, 7.256, 21.101], [9.437, 6.183, 22.626], [5.954, 3.03, 21.638], [9.896, 2.676, 19.113], [2.977, 3.19, 21.99], [5.157, 6.471, 21.217], [8.367, 6.51, 16.831], [2.593, 6.096, 22.469], [3.242, 1.073, 23.231], [8.746, 10.087, 21.156], [6.649, 4.952, 21.484], [8.553, 4.091, 15.242], [8.622, 8.379, 18.479], [6.093, 10.245, 17.667], [10.52, 7.843, 23.111], [4.436, 10.01, 22.701], [7.284, 4.742, 16.718], [7.127, 1.527, 17.741], [4.894, 4.731, 23.546], [5.755, 1.091, 23.192], [8.282, 4.371, 22.53], [2.862, 7.539, 20.099], [0.45, 8.252, 19.885], [9.376, 6.432, 19.338], [2.636, 4.607, 19.562], [9.648, 2.875, 22.408], [2.968, 6.472, 17.687], [0.469, 1.426, 23.019], [0.246, 6.086, 21.015], [4.36, 3.218, 18.595], [7.091, 1.191, 21.566], [9.868, 8.014, 16.384], [0.464, 9.507, 17.54], [3.14, 8.424, 22.927], [1.95, 1.294, 21.498], [5.276, 8.239, 19.05], [1.556, 7.901, 21.72], [6.061, 9.845, 21.298], [0.61, 2.935, 20.91], [10.37, 4.644, 18.856], [1.098, 9.87, 21.834], [5.92, 3.116, 17.318], [5.183, 9.009, 13.162], [0.942, 9.887, 13.726], [6.341, 2.151, 11.86], [3.248, 8.844, 13.444], [5.41, 6.748, 13.332], [8.883, 11.365, 18.478], [2.109, 6.561, 13.599], [5.272, 4.569, 19.731], [9.962, 2.761, 15.565], [3.25, 3.739, 17.106], [0.8, 2.567, 17.673], [3.582, 5.816, 11.466], [3.152, 2.818, 14.736], [7.581, 4.089, 11.13], [6.036, 6.037, 11.075], [0.404, 6.753, 17.723], [6.59, 8.1, 17.24], [8.706, 9.339, 15.35], [6.171, 5.185, 15.234], [6.047, 1.399, 19.581]]}, "run_times": ["melt and quench of 2 cells with the learned potential PET-MAD, 64 runs (164 atoms): 2,319 to 6,924 s each on 4 vCPUs (AMD EPYC, Intel Xeon).", "r²SCAN relaxation, 128 runs (164 atoms): 512 to 8,379 s each on 16 vCPUs (AMD EPYC, Intel Xeon).", "HSE06 single point, 4 runs (164 atoms): 915 to 1,430 s each on 16 vCPUs (Intel Xeon)."]}